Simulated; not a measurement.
{"formula": "KNaIrBr6", "space_group": "P312", "property": "magnetocrystalline anisotropy and orbital moments", "method": {"name": "r²SCAN with spin–orbit coupling, by second variation with a local stand-in for r²SCAN's exchange–correlation kernel in the spins' response", "program": "dft", "known_error": "On 20 ferromagnetic metals in our tests, given their measured structures and orders, it had the measured easy direction for 15 and the anisotropy constant within a factor of two for 10, but another order can reverse its sign."}, "notes": ["These values belong to the calculated collinear order, which may well not be the real one, and another order would have others.", "The finest k-mesh has 1,200 points, with 159 empty bands and a smearing of 0.1 eV.", "The remaining notes are on the crystal's structure and ground state.", "Without a U, r²SCAN+rVV10 can turn an insulating oxide or halide with moments into a metal.", "The magnetic orders were compared without spin–orbit coupling, which is strong on Ir, and can change which is lowest.", "r²SCAN+rVV10 can give a metal moments that are too large, or that the real one lacks, and can choose the wrong order."], "caution": "The crystal's structure or ground state is in some doubt; see the notes after the results.", "values": {"anisotropy_constant_MJ_per_m3": null}, "structure": {"cell": {"a": 7.13, "c": 6.494}, "sites": [["K", "1a", 0, 0, 0], ["Na", "1d", "1/3", "2/3", 0.5], ["Ir", "1f", "2/3", "1/3", 0.5], ["Br", "6l", 0.3894, 0.0445, 0.7214]], "relaxed_in": "r²SCAN+rVV10", "starting_structure": "a calculated one from the Alexandria database"}, "ground_state": {"method": "r²SCAN+rVV10", "program": "dft", "energy_above_hull_meV_per_atom": 90, "magnetic_order": "ferromagnetic", "kind_of_order_is_decided_in_this_method": false}, "notes_on_the_results": {"notes": ["None of the figures below is given as a value, since it is an oxide or a halide that comes out as a metal, which is often false and then spoils the anisotropy.", "Spin–orbit coupling is added to the collinear state by second variation. In r²SCAN the spin moments within atomic spheres are Ir 0.49, Br 0.05 μB.", "The spins come out lying in the plane at right angles to c. Along c they cost 17.69 meV per magnetic atom more, so K = −9.91 MJ/m³, to within about 1.27 from the k-points and their smearing.", "Orbital moments within atomic spheres, in second variation, with the spins along c and then along [1 −1 0], and positive where parallel to the atom's spin: Ir −0.067 and 0.374; Br 0.001 and 0.017 μB.", "The remaining notes are on the crystal's structure and ground state.", "The magnetic order is undecided, since the lowest states are too close to rank with confidence.", "The Ir ions lie on a symmetry axis and, by a rough count from the net moment, may have their d level partly filled. Uniform strains that split it led to no clearly lower state, but no run started from a Jahn–Teller distortion that alternates from ion to ion. So r²SCAN+rVV10 could have missed a gap that needs such a distortion, or an order of the orbitals or charges.", "Spin–orbit coupling takes the ground state's density of states at the Fermi level from 0.51 to 0.39 per eV per atom.", "Spin–orbit coupling takes the ground state's largest spin moment from 0.49 to 0.16 μB."]}, "run_times": {"this_property": ["r²SCAN single point with force-theorem magnetic anisotropy, 2 runs (9 atoms, 150 k-points, spin-polarised): 63 s and 2.0 min (1,200-point k-mesh for the non-self-consistent bands) on 16 vCPUs.", "pymatgen, Ewald sums of magnetic dipoles: 1 s on 4 vCPUs (Intel Xeon).", "Together these used 49 vCPU-minutes."]}}